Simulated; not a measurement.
{"formula": "K6Br2Cl3F", "space_group": "C2/m", "property": "Bader charges", "method": {"name": "r²SCAN+rVV10, with Bader's analysis of the density", "program": "our DFT code", "known_error": "In our tests on over 100 crystals, our DFT code's and VASP's mean charges of an element differed by 0.01 e in the median, and by about 0.3 e at most, in perchlorates, where our DFT code's match a calculation with all the electrons."}, "notes": ["A Bader charge is not an oxidation state: in a salt it's usually smaller, and in an alloy it also counts how the atoms share the space.", "Our own script averages the atoms' charges, and gives any maximum of the density on a bond between two like atoms of a non-metal or metalloid to those atoms.", "The remaining notes are on the crystal's structure and ground state.", "The gap of a halide in r²SCAN+rVV10 is typically 25 to 35% too narrow, by our tests."], "structure": {"cell": {"a": 19.095, "b": 4.383, "c": 8.832, "beta": 103.25}, "sites": [["K", "4i", 0.1531, 0, 0.5683], ["K", "4i", 0.1636, 0, 0.094], ["K", "4i", 0.496, 0, 0.722], ["Br", "4i", 0.3353, 0, 0.1688], ["Cl", "2a", 0, 0, 0], ["Cl", "4i", 0.3307, 0, 0.66], ["F", "2c", 0, 0, 0.5]], "relaxed_in": "r²SCAN+rVV10", "starting_structure": "a calculated one from the Alexandria database"}, "values": {"mean_charges_e": {"K": 0.85, "Br": -0.82, "Cl": -0.85, "F": -0.9}, "mean_basin_volumes_Å3": {"K": 21.5, "Br": 44.0, "Cl": 39.1, "F": 24.1}}, "ground_state": {"method": "r²SCAN+rVV10", "program": "our DFT code", "energy_above_hull_meV_per_atom": 49, "magnetic_order": "none"}, "run_times": {"this_property": ["Our DFT code, r²SCAN+rVV10 single point with Bader charges (12 atoms, 120 k-points): 10 s on 16 vCPUs (Intel Xeon)."]}}